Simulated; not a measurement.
{"material": "VP on GaN(0001)", "family": "contacts to nitride semiconductors", "design": {"semiconductor": "GaN", "face": "(0001)", "contact": "VP"}, "name": "VP on GaN(0001)", "semiconductor": "GaN", "semiconductor_face": "(0001)", "contact": "VP", "contact_structure": "relaxed from COD 1539250", "contact_space_group": "P6_3/mmc", "spin": "none, so any magnetic order is left out", "terminating_element": null, "segregated_element": null, "method": "Periodic cells of alternating semiconductor and contact, each with two interfaces and its own orientation of the contact, which takes the strain. The learned potential PET-MAD chose each cell's endings and arrangement. Our DFT code then relaxed all but the semiconductor's middle in r²SCAN (PAW, 480 eV). A barrier joins r²SCAN's Fermi level to the bulk's HSE06 band edges through the electrostatic potential in that middle, with spin–orbit coupling in the valence edge. It is the named face's, and the interface energy is the mean of that face's and the opposite one's. The interface energy is against the bulk semiconductor and the strained contact, whose strain energy is the learned potential's, at the chemical potentials given, which are in the middle of any range that is left free, and against the pure element for any added atoms. That with no reservoir has each cell at the potentials that favour it least, of those that the two crystals allow. A relaxation has settled once its forces are under 0.12 eV/Å and the next step promises under 0.03 eV, or once they are under 0.35 eV/Å and two steps have gained under 0.03 eV.", "check_against_measurements": {"summary": "This method failed its comparison with measurements on such contacts. Against published electron barriers of 13 contacts on GaN and AlN, it was 1.16 eV off (root mean square), though studies of n-type and p-type layers differ by more than that among themselves. Within one study, the difference between two contacts was 1.00 eV off, which is worse than the 0.42 eV of predicting none. AlGaN₂, BN, most compounds and interface energies are unchecked. That comparison came before the search was made to favour stoichiometric faces, and a rerun of most of its cases was still worse than predicting none. The calculated gaps of GaN and AlN are 3.15 and 5.61 eV, against a measured 3.43 (Liu et al., MRS Proceedings) and 6.02 (Physical Review B 82, 075208, 2010). So these values are this method's, and aren't known to be a real contact's.", "properties": {}}, "notes": ["with one cell, the barrier is that of the arrangement found, and another search could give a different one", "on this polar face the barrier is rough, as the potential's slope in the semiconductor's middle is followed in a straight line to the face", "every interface is clean and at 0 K; the search lets the outer 3 to 4 Å of each crystal mix, which for a reactive metal can take up most or all of the contact, as that may be only 11 Å thick", "the search is short and can miss the lowest arrangement, and the barriers have no image lowering or band bending", "the k-mesh is shifted to leave out the zone's centre, so states at a band's very edge aren't sampled; a negative barrier means that the Fermi level lies in the band, and its size is rough", "VASP supplied the band edges' small steps from the k-mesh to the true extrema, and the spin–orbit shift", "in choosing the cells, any more or less N than a stoichiometric face has was priced at whichever end of the semiconductor's range of chemical potentials favours it least", "the search could add or remove outer atoms, so the element that meets the contact needn't be the one that usually ends this face"], "electron_barrier_eV": 1.24, "hole_barrier_eV": 1.91, "hse06_band_gap_eV": 3.15, "interface_energy_J_per_m2": 1.55, "interface_energy_with_no_reservoir_J_per_m2": 1.55, "values_are": "means over the cells", "cells_without_a_result": 0, "barrier_standard_error_eV": 0.27, "barrier_standard_error_is": "from the 0.27 eV by which such a contact's cells usually scatter", "chemical_potentials_against_the_elements_eV": {"Ga": -0.65, "N": -0.65, "V": -0.89, "P": -0.89}, "cells": [{"contact_face": "(0001)", "contact_strains_percent": [1.3, 1.3], "area_angstrom2": 26.4, "formula": "Ga27N27P18V18", "electron_barrier_eV": 1.24, "hole_barrier_eV": 1.91, "interface_energy_J_per_m2": 1.55, "rough_electron_barrier_at_the_opposite_face_eV": 0.41, "k_mesh": [6, 6, 1], "largest_force_eV_per_angstrom": 0.119, "relaxation_settled": true, "thickest_mixed_layer_angstrom": 0.0, "contact_atoms": 36, "contact_atoms_over_3.6_angstrom_from_the_semiconductors": 30, "structure_from_the_learned_potential": {"lattice_angstrom": [[0.0, 5.523, 0.0], [-4.783, -2.761, 0.0], [1.585, 2.767, 42.325]], "species": ["V", "V", "V", "P", "P", "P", "V", "V", "V", "N", "N", "N", "Ga", "Ga", "Ga", "N", "N", "N", "Ga", "Ga", "Ga", "N", "N", "N", "Ga", "Ga", "Ga", "N", "N", "N", "Ga", "Ga", "Ga", "N", "N", "N", "Ga", "Ga", "Ga", "N", "N", "N", "Ga", "Ga", "Ga", "N", "N", "N", "Ga", "Ga", "Ga", "N", "N", "N", "Ga", "Ga", "Ga", "N", "N", "N", "Ga", "Ga", "Ga", "P", "P", "P", "V", "V", "V", "P", "P", "P", "V", "V", "V", "P", "P", "P", "V", "V", "V", "P", "P", "P", "V", "V", "V", "P", "P", "P"], "cartesian_positions_angstrom": [[-4.774, -2.769, -15.605], [-1.585, 2.754, -15.605], [-3.18, -0.008, -15.605], [-3.179, -1.849, -14.042], [-1.585, 0.912, -14.042], [0.009, 3.673, -14.041], [-4.772, 2.752, -12.605], [-1.586, 2.752, -12.605], [-3.179, -0.008, -12.605], [-4.777, -2.762, -10.674], [-1.589, 2.76, -10.674], [-3.183, -0.001, -10.674], [-3.183, 1.839, -10.043], [-4.777, -0.922, -10.043], [-1.589, 4.6, -10.043], [-4.78, -0.919, -8.107], [-3.185, 1.842, -8.107], [-1.591, -0.92, -8.107], [-1.591, 2.762, -7.452], [-4.78, -2.76, -7.452], [-3.185, 0.001, -7.452], [-3.187, 0.0, -5.513], [0.001, 0.0, -5.513], [-1.593, 2.761, -5.513], [0.002, 1.841, -4.861], [-1.593, -0.92, -4.861], [-3.187, 1.842, -4.861], [0.0, 1.841, -2.917], [-1.594, -0.92, -2.917], [-3.188, 1.841, -2.917], [-3.188, 0.0, -2.277], [0.0, 0.0, -2.277], [-1.594, 2.761, -2.277], [-3.188, 0.0, -0.32], [0.0, 0.0, -0.32], [-1.594, 2.761, -0.32], [0.0, 1.841, 0.32], [-1.594, -0.92, 0.32], [-3.188, 1.841, 0.32], [0.0, 1.841, 2.277], [-1.594, -0.92, 2.277], [-3.188, 1.841, 2.277], [-3.188, 0.0, 2.917], [0.0, 0.0, 2.917], [-1.594, 2.761, 2.917], [-3.19, -0.001, 4.878], [-0.001, -0.001, 4.878], [-1.596, 2.761, 4.878], [-0.001, 1.84, 5.504], [-1.595, -0.921, 5.504], [-3.189, 1.84, 5.504], [-3.191, 1.84, 7.469], [-0.002, 1.84, 7.469], [-1.596, -0.921, 7.469], [-3.191, -0.0, 8.087], [-1.596, 2.761, 8.086], [-0.002, -0.0, 8.086], [-1.598, 2.76, 10.053], [-3.192, -0.001, 10.053], [-0.004, -0.001, 10.053], [-3.192, 1.841, 10.692], [-0.003, 1.841, 10.692], [-1.598, -0.921, 10.692], [-3.186, 1.836, 13.056], [-4.78, -0.925, 13.056], [-1.592, 4.597, 13.056], [-4.78, 2.759, 14.544], [-3.186, -0.003, 14.544], [-1.592, 2.759, 14.544], [-3.187, 3.678, 16.084], [-4.781, 0.917, 16.084], [-1.592, 0.917, 16.084], [-3.188, -0.002, 17.595], [-4.782, 2.759, 17.595], [-1.594, 2.759, 17.595], [-1.594, 4.6, 19.122], [-3.188, 1.839, 19.122], [-4.782, -0.923, 19.122], [-3.188, -0.002, 20.641], [-4.782, 2.759, 20.641], [-1.594, 2.759, 20.641], [-3.188, 3.679, 22.167], [-4.782, 0.918, 22.167], [-1.594, 0.918, 22.167], [-3.189, -0.002, 23.69], [-4.783, 2.759, 23.69], [-1.594, 2.76, 23.69], [-1.594, 4.601, 25.212], [-3.188, 1.839, 25.212], [-4.782, -0.922, 25.212]]}, "structure_relaxed_in_r2scan": {"lattice_angstrom": [[0.0, 5.523, 0.0], [-4.783, -2.761, 0.0], [1.594, 2.759, 42.372]], "species": ["V", "V", "V", "P", "P", "P", "V", "V", "V", "N", "N", "N", "Ga", "Ga", "Ga", "N", "N", "N", "Ga", "Ga", "Ga", "N", "N", "N", "Ga", "Ga", "Ga", "N", "N", "N", "Ga", "Ga", "Ga", "N", "N", "N", "Ga", "Ga", "Ga", "N", "N", "N", "Ga", "Ga", "Ga", "N", "N", "N", "Ga", "Ga", "Ga", "N", "N", "N", "Ga", "Ga", "Ga", "N", "N", "N", "Ga", "Ga", "Ga", "P", "P", "P", "V", "V", "V", "P", "P", "P", "V", "V", "V", "P", "P", "P", "V", "V", "V", "P", "P", "P", "V", "V", "V", "P", "P", "P"], "cartesian_positions_angstrom": [[-4.781, -2.763, -15.597], [-1.593, 2.759, -15.597], [-3.187, -0.002, -15.597], [-3.187, -1.843, -14.025], [-1.592, 0.918, -14.025], [0.002, 3.68, -14.025], [-4.78, 2.759, -12.609], [-1.592, 2.759, -12.61], [-3.186, -0.002, -12.61], [-4.782, -2.762, -10.665], [-1.594, 2.761, -10.665], [-3.188, -0.0, -10.665], [-3.188, 1.84, -10.051], [-4.782, -0.921, -10.051], [-1.594, 4.602, -10.051], [-4.782, -0.921, -8.1], [-3.188, 1.841, -8.1], [-1.594, -0.921, -8.1], [-1.594, 2.761, -7.455], [-4.782, -2.761, -7.455], [-3.188, -0.0, -7.455], [-3.188, -0.0, -5.511], [0.0, -0.0, -5.511], [-1.594, 2.761, -5.511], [0.0, 1.841, -4.864], [-1.594, -0.92, -4.864], [-3.188, 1.841, -4.864], [0.0, 1.841, -2.917], [-1.594, -0.92, -2.917], [-3.188, 1.841, -2.917], [-3.188, 0.0, -2.277], [0.0, 0.0, -2.277], [-1.594, 2.761, -2.277], [-3.188, 0.0, -0.32], [0.0, 0.0, -0.32], [-1.594, 2.761, -0.32], [0.0, 1.841, 0.32], [-1.594, -0.92, 0.32], [-3.188, 1.841, 0.32], [0.0, 1.841, 2.277], [-1.594, -0.92, 2.277], [-3.188, 1.841, 2.277], [-3.188, 0.0, 2.917], [0.0, 0.0, 2.917], [-1.594, 2.761, 2.917], [-3.188, -0.001, 4.867], [-0.0, -0.001, 4.867], [-1.594, 2.761, 4.867], [-0.0, 1.84, 5.504], [-1.594, -0.921, 5.504], [-3.188, 1.84, 5.504], [-3.188, 1.84, 7.454], [-0.0, 1.839, 7.454], [-1.594, -0.922, 7.454], [-3.188, -0.001, 8.09], [-1.594, 2.76, 8.09], [-0.0, -0.001, 8.09], [-1.594, 2.759, 10.042], [-3.188, -0.002, 10.042], [0.0, -0.002, 10.042], [-3.188, 1.839, 10.692], [0.0, 1.839, 10.692], [-1.594, -0.923, 10.692], [-3.187, 1.837, 13.054], [-4.781, -0.924, 13.054], [-1.593, 4.598, 13.054], [-4.781, 2.757, 14.538], [-3.187, -0.004, 14.538], [-1.593, 2.757, 14.538], [-3.186, 3.677, 16.107], [-4.781, 0.916, 16.107], [-1.592, 0.916, 16.107], [-3.187, -0.004, 17.618], [-4.782, 2.757, 17.618], [-1.593, 2.757, 17.618], [-1.592, 4.598, 19.157], [-3.187, 1.836, 19.157], [-4.781, -0.925, 19.157], [-3.187, -0.004, 20.68], [-4.781, 2.757, 20.68], [-1.593, 2.757, 20.68], [-3.187, 3.677, 22.214], [-4.781, 0.916, 22.214], [-1.593, 0.916, 22.214], [-3.186, -0.005, 23.738], [-4.78, 2.756, 23.738], [-1.592, 2.756, 23.738], [-1.592, 4.598, 25.27], [-3.187, 1.836, 25.27], [-4.781, -0.925, 25.27]]}}], "run_times": ["structure search with the learned potential PET-MAD, 2 runs (90 to 195 atoms): 478 to 899 s each on 16 vCPUs (AMD EPYC).", "r²SCAN relaxation in our DFT code (90 atoms): 169 s on 16 vCPUs (AMD EPYC).", "r²SCAN single point in our DFT code (90 atoms): 493 s on 16 vCPUs (AMD EPYC)."]}